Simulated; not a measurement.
{"formula": "Ti5Co4Zn", "space_group": "P4/mmm", "property": "altermagnetism and spin splitting", "method": {"name": "r²SCAN", "program": "dft", "known_error": "Its classing of a given order agreed with a second analysis for all 137 antiferromagnets in our tests, so it is as sure as the calculated order and structure."}, "notes": ["The remaining notes are on the crystal's structure and ground state.", "r²SCAN puts the magnetic metals Cr, Fe and Co too low in energy beside many of their compounds, so one that has been made can seem unstable, most of all where that element is among its competing phases.", "r²SCAN can give a metal moments that are too large, or that the real one lacks, and can choose the wrong order."], "structure": {"cell": {"a": 3, "c": 15.26}, "sites": [["Ti", "1a", 0, 0, 0], ["Ti", "2g", 0, 0, 0.1951], ["Ti", "2g", 0, 0, 0.3897], ["Co", "2h", 0.5, 0.5, 0.0973], ["Co", "2h", 0.5, 0.5, 0.2927], ["Zn", "1d", 0.5, 0.5, 0.5]], "relaxed_in": "r²SCAN", "starting_structure": "a calculated one from the Alexandria database"}, "values": {"is_altermagnet": false, "largest_spin_moment_within_a_sphere_μB": 1.42}, "ground_state": {"method": "r²SCAN", "program": "dft", "energy_above_hull_meV_per_atom": 15, "magnetic_order": "antiferromagnetic"}, "notes_on_the_results": {"notes": ["In the calculated order, spins are parallel out to 6.00 Å, and opposed in all of the Co2–Co2 pairs at 6.33 Å and in none of the Co1–Co2 pairs at 6.66 Å. An element's sites are numbered as they come in the structure. The real crystal's pattern can be another.", "It isn't an altermagnet, since a translation takes one spin's atoms to the other's, which makes the two spins' bands the same at every k-point. None of the orders that were searched is one."]}}